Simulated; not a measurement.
{"formula": "C13H9NO3", "space_group": "P-1", "property": "electric field gradients and quadrupole couplings", "method": {"name": "r²SCAN+rVV10", "program": "dft", "known_error": "In our tests on 74 crystals, 83 quadrupole couplings of various elements lay typically 10% from the measured ones, and within 25% four times in five, though small ones can be far off."}, "notes": ["The gradients are for atoms at rest. Vzz is the tensor's principal value of largest size. A coupling is the size of eQVzz/h, for the isotope's tabulated quadrupole moment Q (Stone, IAEA, INDC(NDS)-0833, 2021). A site's number counts its element's sites in the structure's order.", "Our tests had no ²H, and no ¹⁴N in a molecule. Where water or a CH₃, NH₃ or NH₄ group turns, a measured coupling is an average, and can be far smaller.", "The remaining notes are on the crystal's structure and ground state.", "In a crystal of molecules, the gap in r²SCAN+rVV10 was typically 35 to 45% narrower than by G₀W₀ in our tests."], "caution": "Some of these results are doubtful; see the notes after them.", "values": {"sites": {"C1": {"Vzz_1e21_V_per_m2": -2.46, "asymmetry": 0.53}, "C2": {"Vzz_1e21_V_per_m2": 2.54, "asymmetry": 0.48}, "C3": {"Vzz_1e21_V_per_m2": 3.13, "asymmetry": 0.19}, "C4": {"Vzz_1e21_V_per_m2": 3.16, "asymmetry": 0.01}, "C5": {"Vzz_1e21_V_per_m2": 3.36, "asymmetry": 0.78}, "C6": {"Vzz_1e21_V_per_m2": 3.12, "asymmetry": 0.23}, "C7": {"Vzz_1e21_V_per_m2": 3.19, "asymmetry": 0.18}, "C8": {"Vzz_1e21_V_per_m2": 3.47, "asymmetry": 0.64}, "C9": {"Vzz_1e21_V_per_m2": 2.96, "asymmetry": 0.9}, "C10": {"Vzz_1e21_V_per_m2": -2.61, "asymmetry": 0.35}, "C11": {"Vzz_1e21_V_per_m2": -2.2, "asymmetry": 0.12}, "C12": {"Vzz_1e21_V_per_m2": 3.35, "asymmetry": 0.07}, "C13": {"Vzz_1e21_V_per_m2": 3.12, "asymmetry": 0.09}, "H1": {"Vzz_1e21_V_per_m2": 2.84, "asymmetry": 0.05, "isotope": "2H", "quadrupole_coupling_size_MHz": 0.196, "highest_NQR_line_MHz": 0.149}, "H2": {"Vzz_1e21_V_per_m2": 2.81, "asymmetry": 0.07, "isotope": "2H", "quadrupole_coupling_size_MHz": 0.194, "highest_NQR_line_MHz": 0.149}, "H3": {"Vzz_1e21_V_per_m2": 2.63, "asymmetry": 0.07, "isotope": "2H", "quadrupole_coupling_size_MHz": 0.182, "highest_NQR_line_MHz": 0.139}, "H4": {"Vzz_1e21_V_per_m2": 2.72, "asymmetry": 0.08, "isotope": "2H", "quadrupole_coupling_size_MHz": 0.188, "highest_NQR_line_MHz": 0.144}, "H5": {"Vzz_1e21_V_per_m2": 2.81, "asymmetry": 0.06, "isotope": "2H", "quadrupole_coupling_size_MHz": 0.194, "highest_NQR_line_MHz": 0.149}, "H6": {"Vzz_1e21_V_per_m2": 3.0, "asymmetry": 0.01, "isotope": "2H", "quadrupole_coupling_size_MHz": 0.207, "highest_NQR_line_MHz": 0.156}, "H7": {"Vzz_1e21_V_per_m2": 2.88, "asymmetry": 0.05, "isotope": "2H", "quadrupole_coupling_size_MHz": 0.199, "highest_NQR_line_MHz": 0.152}, "H8": {"Vzz_1e21_V_per_m2": 2.61, "asymmetry": 0.08, "isotope": "2H", "quadrupole_coupling_size_MHz": 0.18, "highest_NQR_line_MHz": 0.139}, "H9": {"Vzz_1e21_V_per_m2": 2.89, "asymmetry": 0.05, "isotope": "2H", "quadrupole_coupling_size_MHz": 0.2, "highest_NQR_line_MHz": 0.152}, "O1": {"Vzz_1e21_V_per_m2": 15.0, "asymmetry": 0.51, "isotope": "17O", "quadrupole_coupling_size_MHz": 9.28, "highest_NQR_line_MHz": 2.66}, "O2": {"Vzz_1e21_V_per_m2": -13.4, "asymmetry": 0.28, "isotope": "17O", "quadrupole_coupling_size_MHz": 8.3, "highest_NQR_line_MHz": 2.45}, "O3": {"Vzz_1e21_V_per_m2": -14.2, "asymmetry": 0.15, "isotope": "17O", "quadrupole_coupling_size_MHz": 8.79, "highest_NQR_line_MHz": 2.63}, "N": {"Vzz_1e21_V_per_m2": -7.51, "asymmetry": 0.24, "Vzz_axis": "at 88° to its shortest bond (to C)", "isotope": "14N", "quadrupole_coupling_size_MHz": 3.71, "highest_NQR_line_MHz": 3.01}}}, "structure": {"cell": {"a": 6.222, "b": 6.802, "c": 12.019, "alpha": 89.56, "beta": 88.01, "gamma": 79.16}, "sites": [["C", "2i", 0.0381, 0.3199, 0.2193], ["C", "2i", 0.0282, 0.2302, 0.5827], ["C", "2i", 0.0426, 0.7909, 0.3062], ["C", "2i", 0.1061, 0.134, 0.7741], ["C", "2i", 0.1133, 0.6827, 0.6091], ["C", "2i", 0.1352, 0.7003, 0.4982], ["C", "2i", 0.2539, 0.1827, 0.5558], ["C", "2i", 0.291, 0.5563, 0.8927], ["C", "2i", 0.2907, 0.611, 0.6849], ["C", "2i", 0.2878, 0.8788, 0.0166], ["C", "2i", 0.2906, 0.7305, 0.9623], ["C", "2i", 0.3278, 0.0796, 0.7453], ["C", "2i", 0.4005, 0.1072, 0.6365], ["H", "2i", 0.0492, 0.1174, 0.8593], ["H", "2i", 0.2154, 0.7462, 0.2838], ["H", "2i", 0.211, 0.4467, 0.9366], ["H", "2i", 0.3029, 0.6541, 0.4668], ["H", "2i", 0.3134, 0.2094, 0.4725], ["H", "2i", 0.2807, 1.0142, 0.0625], ["H", "2i", 0.4432, 0.0159, 0.8073], ["H", "2i", 0.4586, 0.4839, 0.8697], ["H", "2i", 0.4263, 0.9308, 0.385], ["O", "2i", 0.0812, 0.276, 0.3285], ["O", "2i", 0.1764, 0.298, 0.1456], ["O", "2i", 0.486, 0.5605, 0.6664], ["N", "2i", 0.1829, 0.6112, 0.7884]], "relaxed_in": "r²SCAN+rVV10", "starting_structure": "a measured one from the Crystallography Open Database"}, "ground_state": {"method": "r²SCAN+rVV10", "program": "dft", "energy_above_hull_meV_per_atom": 307, "magnetic_order": "none"}, "notes_on_the_results": {"notes": ["By Löwdin's projections, N's p orbital along the axis of Vzz holds 1.55 electrons, and the two across it 1.19 each on average. These counts move charge from anions to cations, so they compare only between sites with like neighbours, and to about 0.03 electron. In our tests such counts followed large changes of a gradient, but not always those of about 10%.", "Where the asymmetry is near 1, Vzz's sign and axis say little.", "The remaining notes are on the crystal's structure and ground state.", "Its volume ends 9% smaller than in the measured structure from which it began. The calculation leaves out thermal and zero-point expansion."]}, "run_times": {"this_property": ["r²SCAN+rVV10 single point with electric field gradients (52 atoms, 80 k-points): 21 s on 16 vCPUs (AMD EPYC).", "r²SCAN+rVV10 single point (52 atoms, 80 k-points): 16 s on 16 vCPUs (AMD EPYC).", "Together these used 9.9 vCPU-minutes."]}}